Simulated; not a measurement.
{"property": "capture of carriers at a defect's level", "host": "wurtzite AlN", "formula": "AlN", "space_group": "P6_3mc", "defect": "Be on a site of Al next to Zn on a site of Al", "symbol": "Be_Al–Zn_Al", "level": "(+1/0)", "series": ["Capture at the levels of Be_Al–Zn_Al in wurtzite AlN", "Capture at the (+1/0) level of Be_Al in wurtzite AlN, alone and with a neighbouring defect", "Capture at the (+1/0) level of Zn_Al in wurtzite AlN, alone and with a neighbouring defect"], "method": "Every value is calculated by DFT, and not measured, in our plane-wave PAW DFT code. Each is under its method's name: the screened hybrid HSE06; DD-r²SCAN, which is r²SCAN with a share of 1/ε∞ = 0.236 of unscreened exact exchange; the middle-range hybrid HISS; or plain r²SCAN, whose gap is too narrow. The cell has 160 sites, on r²SCAN's lattice, with one mean-value k-point and smooth cutoffs centred on 480 eV (HSE06 and HISS) and 510 eV (DD-r²SCAN and r²SCAN). Each charge's start came from a search of many sites, shapes and spins in r²SCAN and HSE06, on an earlier build. HSE06 relaxed those starts. To find two states that a downhill path joins, one charge's structure is then given the other charge and relaxed. Each method relaxed both states at those spins, and followed each along the line through the minima, with closed shells kept unpolarised. Lower electronic states were searched for at both minima's structures, and not at the other points. The points take a looser SCF tolerance than the default, which moved a test's energy by under 0.2 meV. Where the carrier leaves its orbital on the defect, the difference of the two curves is extended as a straight line. Levels have Kumagai and Oba's correction (Phys. Rev. B 89, 195205), and count from that method's own band edges. The ions beyond the cell are added, as a second vibration that a point charge displaces, to the relaxation energies, Huang–Rhys factors, light, barriers and cross-sections. Cross-sections follow Alkauskas, Yan and Van de Walle (Phys. Rev. B 90, 075202), on each method's anharmonic curves. All take HSE06's electron–phonon coupling with the bands within 26 meV of the edge, uncorrected for the cell's charge, and a point charge's Sommerfeld factor at HSE06's harmonic mean mass. That analysis is by our own code. There is no spin–orbit coupling, dispersion term, vibrational entropy or narrowing of the gap by vibrations.", "lab_check": {"result": "This kind missed most of the marks that were set before it was compared with measurements. Only its levels passed. The figures are HSE06's, mostly for Si, Ge and GaN, and no gate oxide or silicon nitride was checked.", "levels": "Passed in HSE06 and DD-r²SCAN, and missed in the other two. 55 of 57 were found, and missed by 0.13 eV on average (10% of the gap), and by up to 0.67. DD-r²SCAN's missed by 0.13, HISS's by 0.18 and r²SCAN's by 0.28. Differences within a host missed by 0.14 eV, which is 90% of their mean size, though those over 0.2 eV had the right sign in 93% of pairs. The only three in oxides (Ga₂O₃ and ZnO) were all about 0.4 eV too shallow (34 to 71% of their depth). HSE06's gaps of GaN and AlN are 8% too narrow, and the other hybrids' 5 to 16% too wide. Oxides' gaps may be further off.", "relaxation_energies": "Missed. 20 were too large by 0.17 eV on average (53% of the measured mean), as an offset and not a factor, and the other hybrids' were larger still. In GaN about 0.07 eV of that comes from how the measured ones are defined. Changes within a host were good to 28%, and those over 0.1 eV had the right sign in 96% of pairs. Ten phonon energies were 37% too low, largely as they leave out the ions beyond the cell.", "light": "Missed. All 16 energies were too low, by 0.45 eV on average (17%; DD-r²SCAN's missed by 12% and HISS's by 11%) and by up to 1.3 in ZnO, though changes over 0.2 eV within a host all had the right sign. Ten widths in GaN were within 11% on average, but their order was unreliable.", "cross_sections": "Missed badly. 30 of 44 got a value. The 16 that release under three times their relaxation energy were off by a median factor of 10, and by up to 10⁵. The other 14 were off by a median factor of about 6,000, and by up to 10¹⁰ or more, nearly all too low, as were all 7 at attractive centres.", "barriers": "Missed. The cross-sections' own had a value for only 11, which missed by 0.02 eV on average, or as much as their size. Of the 16 classical barriers on the curves, 8 were under 0.1 eV, and the rest were 0.12 to 2.3 eV. So a high barrier or a small cross-section here doesn't show that the real capture is slow."}, "known_error": "A random sample, of 69 levels of 25 defects, was repeated in HSE06 in a cell about twice as large, at one k-point. In gaps over 2 eV the levels moved by 0.3% of the gap on average, the relaxation energies by 1.5% of their mean and the barriers by 5% of theirs. In narrower gaps those were 1.3%, 7% and 27%, the last mostly in a few cases. Cross-sections typically moved under twofold, but at worst by over 10⁵ (in Ge). By the later, fuller set of those repeats, about one in nine distances between the minima, and one in seven Huang–Rhys factors, moved by 10% or more. Searching 26 crossings in all coordinates changed their barriers by about 20% of their mean, and lowered 5 by over 0.1 eV. In a small cell, VASP's HSE06 repeated 172 sums of the two relaxation energies to 0.3% of their mean in the wider gaps, and to 0.5% in the narrower. In one more it ended in another electronic state, and was 55% higher. A barrier that rests on an extended curve is rough. Searching 61 defects again, with three times the random moves, found a lower state at 7 of their 183 stable charges (4%).", "definitions": "Q is the mass-weighted distance along the straight line from the higher charge's minimum (x = 0) to the lower's (x = 1). A charge's relaxation energy is its energy at the other's structure above its own minimum. Its phonon energy is from the cell's curvature along Q about that minimum, and its Huang–Rhys factor counts the phonons in its relaxation. A barrier on the curves is the least classical energy at which the two states meet, with the carrier at its band's edge. Tunnelling or a crossing off the line can make a real activation energy far lower, and a repulsive centre's field adds to it. Marcus's is (released − λ)²/4λ, for the mean relaxation energy λ, where the two are within twofold. A capture is inverted if it releases more than the final charge's relaxation energy. Light's energies are vertical ones, between the level and that band's edge. They're given where they lie in the gap and both charges keep the carrier on the defect, and don't show that it glows. A width is at half height, for a Gaussian. It takes one vibration along the line for all those in the cell, and so is narrower than they would give wherever soft and stiff ones both take part. A cross-section is for direct capture by many phonons alone, into one final structure, and is the coefficient over √(3kT/m), with the density-of-states mass. It leaves out capture through excited or hydrogen-like states, other vibrations, Auger capture and light, so a real one can be far larger. The carrier is taken to be in its band, though many oxides trap holes by themselves. A host's atom between the sites, with an empty site beside it, has sometimes just swung aside by about 1 Å, with its bonds whole. A small v is a vacancy.", "notes_with_values_in_HSE06_unless_they_name_another_method": ["Some of these results are doubtful; see the notes after them."], "band_gap_eV": {"HSE06": 5.59, "DD-r²SCAN": 6.65, "HISS": 6.62, "r²SCAN": 4.91}, "level_above_valence_band_eV": {"HSE06": 0.13, "DD-r²SCAN": 0.57, "HISS": 0.43, "r²SCAN": -0.14}, "distance_between_the_minima_u½Å": {"HSE06": 1.24, "DD-r²SCAN": 1.46, "HISS": 1.67, "r²SCAN": 0.81}, "longest_move_of_an_atom_Å": {"HSE06": 0.11, "DD-r²SCAN": 0.14, "HISS": 0.16, "r²SCAN": 0.06}, "part_of_each_relaxation_energy_from_ions_beyond_the_cell_eV": 0.2, "states": [{"charge": 1, "net_spin_μB": 1, "structure_in_HSE06": "One Be lies 0.40 Å from a 4-fold site of Al, with 3 N at 1.69 to 1.76 Å. One Zn lies on a 4-fold site of Al, with 4 N at 1.91 to 2.20 Å. Those two atoms are 2.97 Å apart.", "relaxation_is_a_rough_one_from_an_extended_curve_in": "r²SCAN", "relaxation_energy_eV": {"HSE06": 0.46, "DD-r²SCAN": 0.57, "HISS": 0.67, "r²SCAN": 0.33}, "phonon_energy_meV": {"HSE06": 39, "DD-r²SCAN": 39, "HISS": 38, "r²SCAN": 40}, "Huang_Rhys_factor": {"HSE06": 8.5, "DD-r²SCAN": 11.0, "HISS": 14.0, "r²SCAN": 5.0}}, {"charge": 0, "net_spin_μB": 0, "structure_in_HSE06": "One Be lies 0.43 Å from a 4-fold site of Al, with 3 N at 1.70 to 1.75 Å. One Zn lies on a 4-fold site of Al, with 4 N at 1.96 to 2.29 Å. Those two atoms are 2.91 Å apart.", "relaxation_energy_eV": {"HSE06": 0.59, "DD-r²SCAN": 0.75, "HISS": 0.89, "r²SCAN": 0.39}, "phonon_energy_meV": {"HSE06": 49, "DD-r²SCAN": 50, "HISS": 49, "r²SCAN": 50}, "Huang_Rhys_factor": {"HSE06": 9.8, "DD-r²SCAN": 13.0, "HISS": 16.0, "r²SCAN": 5.5}}], "electron_capture": {"reaction": "Be_Al–Zn_Al(+1) + e⁻ → Be_Al–Zn_Al(0)", "centre": "attractive", "energy_released_eV": {"HSE06": 5.46, "DD-r²SCAN": 6.08, "HISS": 6.19, "r²SCAN": 5.04}, "barrier_rests_on_an_extended_curve_in": "HSE06, DD-r²SCAN, HISS and r²SCAN", "barrier_on_the_curves_eV": {"HSE06": "over 2.5", "DD-r²SCAN": "over 2.5", "HISS": "over 2.5", "r²SCAN": "over 2.5"}, "Marcus's_barrier_eV": {"HSE06": "over 2.5", "DD-r²SCAN": "over 2.5", "HISS": "over 2.5", "r²SCAN": "over 2.5"}, "emitted_light_eV": {"HSE06": 4.87, "DD-r²SCAN": 5.33, "HISS": 5.3, "r²SCAN": 4.66}, "its_width_at_0_K_eV": {"HSE06": 0.48, "DD-r²SCAN": 0.52, "HISS": 0.55, "r²SCAN": 0.43}, "absorbed_light_that_frees_the_carrier_eV": {"DD-r²SCAN": 6.65}, "doubts_on_the_cross_section": "In HSE06 the capture releases over three times its relaxation energy, where one vibration gives far too little, and other routes usually take over. An attractive centre often captures much faster through its hydrogen-like states.", "direct_multiphonon_cross_section_at_300_K_cm²": {"HSE06": "under 1e-24", "DD-r²SCAN": "under 1e-24", "HISS": "under 1e-24", "r²SCAN": "under 1e-24"}, "in_HSE06": {"coupling_eV_per_u½Å": 0.013, "coupling_taken_at": "Be_Al–Zn_Al(0)", "Sommerfeld_factor_at_300_K": 11.0}}, "hole_capture": {"reaction": "Be_Al–Zn_Al(0) + h⁺ → Be_Al–Zn_Al(+1)", "centre": "neutral", "energy_released_eV": {"HSE06": 0.13, "DD-r²SCAN": 0.57, "HISS": 0.43, "r²SCAN": -0.14}, "barrier_on_the_curves_eV": {"HSE06": 0.07, "DD-r²SCAN": 0.0, "HISS": 0.03}, "Marcus's_barrier_eV": {"HSE06": 0.07, "DD-r²SCAN": 0.0, "HISS": 0.04, "r²SCAN": 0.17}, "absorbed_light_that_frees_the_carrier_eV": {"HSE06": 0.73, "DD-r²SCAN": 1.32, "HISS": 1.32, "r²SCAN": 0.25}, "direct_multiphonon_cross_section_at_300_K_cm²": {"HSE06": 1.2e-16, "DD-r²SCAN": 1.8e-15, "HISS": 9e-16, "r²SCAN": 3e-19}, "its_range_among_the_hybrids_in_decades": 1.2, "in_HSE06": {"coupling_eV_per_u½Å": 0.015, "coupling_taken_at": "Be_Al–Zn_Al(+1)", "Sommerfeld_factor_at_300_K": 1.0, "coefficient_at_300_K_cm³_per_s": 1.1e-09, "cross_section_cm²": {"150 K": 1.4e-16, "450 K": 1.3e-16}, "its_activation_energy_near_300_K_eV": 0.0}}, "agreement_between_methods": {"the_level_lies": {"in the gap's lower half": "HSE06, DD-r²SCAN and HISS", "outside the gap": "r²SCAN"}, "the_lower_barrier_on_the_curves_is": {"the hole's": "HSE06, DD-r²SCAN, HISS and r²SCAN"}, "the_electron's_capture_is": {"inverted": "HSE06, DD-r²SCAN, HISS and r²SCAN"}, "the_hole's_capture_is": {"not inverted": "HSE06, HISS and r²SCAN", "inverted": "DD-r²SCAN"}, "range_of_λ_among_the_hybrids_as_percent_of_its_mean": 38}, "atoms_in_HSE06": {"orbital_that_takes_the_carrier": "By Löwdin's projections at x = 0.5 and one k-point, which can make like atoms differ, it has 37% on N6 (mostly p), 14% on N5 (mostly p), 10% on N4 (mostly p), 6% on Zn1 (mostly d) and 5% on N7 (mostly p), and 5% on the half of the atoms that is furthest from the defect.", "bonds_and_near_distances_that_change_most_Å_from_+1_to_0": ["N6–Zn1 2.102 → 1.960", "N3–Zn1 2.204 → 2.286", "Al1–N6 1.906 → 1.852", "N6–Al2 1.904 → 1.853", "N4–Zn1 1.911 → 1.960", "Al3–N5 1.894 → 1.851"], "columns": "atom | place at x = 0, in Å from the defect's middle | move to x = 1, in Å | moments at x = 0 and 1, in μB | Bader charges likewise", "nearest_atoms": ["Be1 | 0.85 0.50 1.11 | 0.00 0.00 -0.03 | 0.00 0.00 | 1.72 1.72", "Zn1 | -0.85 -0.50 -1.11 | 0.09 0.06 -0.04 | 0.15 0.06 | 1.12 1.10", "N1 | 0.79 2.18 0.93 | 0.01 0.01 0.00 | -0.02 -0.02 | -2.48 -2.48", "N2 | 2.28 -0.40 0.93 | 0.01 0.00 0.00 | -0.02 -0.02 | -2.48 -2.48", "N3 | -0.67 -0.38 1.08 | 0.01 0.00 0.05 | 0.54 0.57 | -1.82 -1.81", "N4 | -0.73 -2.34 -1.60 | -0.03 -0.01 0.01 | 0.13 0.04 | -2.17 -2.27", "N5 | -2.39 0.54 -1.59 | -0.02 -0.02 0.01 | 0.16 0.04 | -2.15 -2.27", "N6 | 0.91 0.53 -1.64 | -0.02 -0.01 0.04 | 0.48 0.04 | -1.89 -2.27", "Al1 | 2.38 -0.48 -0.96 | -0.02 0.04 -0.03 | 0.01 0.00 | 2.48 2.48", "Al2 | 0.78 2.31 -0.96 | 0.02 -0.04 -0.03 | 0.01 0.00 | 2.48 2.48", "Al3 | -3.89 -0.44 -0.98 | 0.01 0.00 -0.01 | 0.01 0.00 | 2.48 2.48", "Al4 | 0.79 0.46 -3.56 | 0.01 0.00 0.08 | 0.02 0.01 | 2.48 2.48", "N7 | 3.89 0.46 -1.58 | 0.02 0.00 0.00 | 0.05 0.00 | -2.44 -2.48"]}, "curves_in_HSE06": {"columns": "x | Q in u½Å | the cell's energy in eV above its own minimum, of Be_Al–Zn_Al(+1) | of Be_Al–Zn_Al(0). Brackets mark a point that the curve leaves out, as one charge's electrons are changing their state there or before it, and a dash one that wasn't obtained.", "points": ["-3.04 | -3.75 | 2.594 | –", "-2.22 | -2.74 | 1.396 | –", "-1.45 | -1.79 | 0.599 | –", "-0.71 | -0.87 | 0.143 | (0.855)", "0.00 | 0.00 | 0.000 | 0.395", "0.25 | 0.31 | 0.018 | 0.230", "0.50 | 0.62 | 0.070 | 0.105", "0.75 | 0.93 | 0.154 | 0.027", "1.00 | 1.24 | 0.264 | 0.000", "1.57 | 1.94 | (0.514) | 0.153", "2.12 | 2.62 | – | 0.619", "2.66 | 3.29 | – | 1.421", "3.20 | 3.95 | – | 2.626"]}, "host_crystal": {"primitive_cell_Å": ["3.1071 0.0000 0.0000", "-1.5536 2.6908 0.0000", "0.0000 0.0000 4.9789"], "supercell_matrix": [[-4, 0, 0], [1, -2, 2], [2, 5, 0]], "nearest_image_Å": 12.4, "means_over_directions_in_r²SCAN": {"optical_permittivity": 4.24, "static_permittivity": 8.23, "mean_longitudinal_optical_phonon_meV": 113}, "masses_of_one_band_and_valley_in_HSE06": {"electron": {"density_of_states": 0.3, "harmonic_mean": 0.3}, "hole": {"density_of_states": 1.6, "harmonic_mean": 0.64}}}, "notes_on_the_results": {"notes_with_values_in_HSE06_unless_they_name_another_method": ["The search for starts, in HSE06 or r²SCAN, met a state well under its own lowest Be_Al–Zn_Al(+1), at this charge or another, in which the host had rearranged further or another defect had formed. That state wasn't taken as a start.", "In the search for starts Be_Al–Zn_Al(+1) had another spin within 0.1 eV, so its spin is undecided.", "In the search for starts Be_Al–Zn_Al(0) had another spin within 0.1 eV, so its spin is undecided.", "In r²SCAN the level lies outside the gap, so one of the two charges would give up its carrier to a band.", "Both charges have opposed moments, counting an atom that isn't listed, and may be broken-symmetry stand-ins for their true spin states."]}, "run_times": ["HSE06 relaxation and search for lower electronic states in our DFT code, 3 runs (160 atoms): 20 to 34 s each on one H100.", "HSE06 in our DFT code: both charges' relaxations, the points of both curves, and the searches for lower electronic states (160 atoms): 131 s on one H100.", "HSE06 relaxation of the perfect supercell, and band edges in the primitive cell, in our DFT code (160 atoms): 16 s on one H200.", "HSE06 electron–phonon couplings with the band edges in our DFT code (160 atoms): 104 s on one H100.", "DD-r²SCAN in our DFT code: both charges' relaxations, the points of both curves, and the searches for lower electronic states (160 atoms): 178 s on one H100.", "DD-r²SCAN relaxation of the perfect supercell, and band edges in the primitive cell, in our DFT code (160 atoms): 17 s on one H200.", "HISS in our DFT code: both charges' relaxations, the points of both curves, and the searches for lower electronic states (160 atoms): 250 s on one H100.", "HISS relaxation of the perfect supercell, and band edges in the primitive cell, in our DFT code (160 atoms): 34 s on one H200.", "r²SCAN in our DFT code: both charges' relaxations, the points of both curves, and the searches for lower electronic states (160 atoms): 515 s on 32 vCPUs (Intel Xeon 6975P-C).", "r²SCAN relaxation of the perfect supercell, and band edges in the primitive cell, in our DFT code (160 atoms): 12 s on one H200."]}